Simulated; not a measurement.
{"formula": "Cr2GeC", "space_group": "P6_3/mmc", "property": "relaxed structure and ground state", "method": {"name": "optB88-vdW", "program": "VASP 6.6.1", "in_general": "The crystal is relaxed with density functional theory in VASP, a plane-wave PAW code, using optB88-vdW, a nonlocal van der Waals functional, with spin. DFT starts from a learned potential's guess (PET-MAD or PET-OMat) where that lies near the starting structure, and from the starting structure too where the guess goes far. A few collinear magnetic orders are tried wherever a moment survives, and the relaxation keeps the starting symmetry unless such an order lowers it. All this is at 0 K, for perfectly ordered crystals, without zero-point energy, spin–orbit coupling or a Hubbard U. VASP gives the energies, forces and stresses, and our own optimiser moves the atoms and the cell, with the stress corrected for the finite cutoff.", "caveats": ["This functional's exchange is a GGA's, which makes a magnetic insulator's gap far too narrow, or closes it. In our test rev-vdW-DF2 gave NiCl₂ 1.0 eV, where HSE06 gave 4.2."]}, "notes": ["This functional's exchange is a GGA's, which makes a magnetic insulator's gap far too narrow, or closes it. In our test rev-vdW-DF2 gave NiCl₂ 1.0 eV, where HSE06 gave 4.2."], "values": {"volume_Å3_per_atom": 11.3, "density_g_per_cm3": 6.93, "formation_energy_eV_per_atom": -0.091, "band_gap_eV": 0.0, "magnetic_order": "antiferromagnetic", "net_spin_moment_μB_per_formula_unit": 0.0, "largest_atomic_spin_moment_μB": 0.77}, "structure": {"cell": {"a": 2.958, "c": 11.935}, "sites": [["Cr", "4f", "1/3", "2/3", 0.5862], ["Ge", "2c", "1/3", "2/3", 0.25], ["C", "2a", 0, 0, 0]], "relaxed_in": "optB88-vdW", "starting_structure": "a calculated one from the Materials Project", "before_relaxation": {"space_group": "P6_3/mmc", "cell": {"a": 2.982, "c": 12.217}, "sites": [["Cr", "4f", "1/3", "2/3", 0.5888], ["Ge", "2c", "1/3", "2/3", 0.25], ["C", "2a", 0, 0, 0]]}}, "notes_on_the_results": {"notes": ["Relaxed Cr₂GeC: space group P6_3/mmc, 8 atoms in the primitive cell, 11.30 Å³ per atom, 6.93 g/cm³", "Neighbours: Cr has 3 C at 1.99 Å, 3 Ge at 2.60 Å and 9 Cr (3 at 2.67 and 6 at 2.96 Å). Ge has 6 Cr at 2.60 Å and 6 Ge at 2.96 Å [anticuboctahedron]. C has 6 Cr at 1.99 Å [CCr₆ octahedron, angles 84 to 96°].", "Formation energy: −0.091 eV per atom, from antiferromagnetic bcc Cr (space group Im-3m), Ge (space group Fd-3m) and graphite (space group P6_3/mmc).", "Magnetism: antiferromagnetic, with no net moment. Spins are opposed in 2/3 of the Cr–Cr pairs at 2.67 Å and in 2/3 at 2.96 Å. The spins form alternating (110) layers, 1.5 Å apart. The moments within atomic spheres, whose radii are about 0.4 of each atom's shortest bond and so grow with it, are Cr ±0.77, C ±0.03 μB.", "This is the lowest state found from 16 collinear starts. On the structure relaxed from parallel spins, rougher runs with fewer k-points give the states these energies in meV per Cr, by the share of Cr–Cr pairs that are opposed: this order (2/3 at 2.66 Å), −15.8; all at 2.66 Å, −10.1; 1/3 at 2.66 Å (0.5 μB on Cr), −7.0; parallel (0.2 μB on Cr), −0.8; no moments, 0. With each relaxed and with the full k-points, this state lies 18.1 meV per Cr below the state without moments.", "This order strains the crystal by up to 0.4%, which is averaged out in the structure above.", "Band gap (optB88-vdW): none, so it is a metal. The density of states at the Fermi level, averaged over about 0.1 eV, is 0.59 per eV per atom."]}, "run_times": {"this_calculation": ["VASP, optB88-vdW single point, 17 runs (8 atoms): from 36 s (363 k-points, light settings) to 6.5 min (363 k-points, spin-polarised, light settings) on 16 vCPUs, summing to 37 min.", "VASP, optB88-vdW single point, 6 runs (16 atoms, spin-polarised): from 3.1 min (216 k-points, light settings) to 8.4 min (392 k-points) on 32 vCPUs, summing to 29 min.", "The learned potential PET-OMat, finite-difference Hessian to precondition DFT's relaxation, 7 runs: from 7 s (8 atoms) to 10 s (16 atoms) on 4 vCPUs (Intel Xeon), summing to 57 s.", "VASP, optB88-vdW relaxation, 6 runs (8 atoms, 300 k-points): from 2.8 min (4 steps) to 9.7 min (spin-polarised, 7 steps) on 16 vCPUs, summing to 39 min.", "VASP, optB88-vdW relaxation (16 atoms, 112 k-points, spin-polarised, 4 steps): 14 min on 32 vCPUs (Intel Xeon).", "VASP, optB88-vdW single point with band energies (16 atoms, 392 k-points, bands at 140 k-points, spin-polarised): 18 min on 32 vCPUs (Intel Xeon).", "Together these used 53 vCPU-hours."]}}